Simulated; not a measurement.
{"formula": "Y6IrSe5", "space_group": "C2/m", "property": "relaxed structure and formation energy", "method": {"name": "r²SCAN", "program": "dft", "known_error": "On compounds other than oxides and halides in our tests, it missed measured formation enthalpies by 0.06 eV per atom and volumes by 1.6% on average. Its competing phases and elements may have used any of our builds. Put on one zero, their energies agreed within 0.13 meV per atom in nine of ten, but about one magnetic run in fifty ended in another state."}, "notes": ["A learned potential took the relaxation's first steps, and DFT finished it. No distortion of lower symmetry was looked for, except any that an order of spins or orbitals brings, so the crystal may be unstable against one.", "The values with spin–orbit coupling rest on a further run, with no atom moved. All the others leave it out.", "The hull is built from a list of measured and predicted phases of these elements, in the same method. Most of those were relaxed by a learned potential and then loosely by DFT, which in a few left the potential's cell as it was.", "In our tests the cohesive energies of 22 transition metals missed by 0.4 eV per atom on average, and a compound carries its elements' errors in proportion.", "The states at the Fermi level are averaged over about 0.1 eV.", "A label such as Y1 counts that element's sites, in the structure's order.", "The formation energy is relative to hcp Y (ferromagnetic in r²SCAN, unlike the real metal; the moments lower that metal by about 40 meV per Y atom), fcc Ir and trigonal Se.", "Our list of phases has no other structure of this formula, so none was compared."], "values": {"formation_energy_eV_per_atom": -1.891, "energy_above_hull_meV_per_atom": 0, "cohesive_energy_eV_per_atom": 5.6, "band_gap_eV": 0.0, "states_at_fermi_level_per_eV_per_atom": 0.58, "unenhanced_sommerfeld_coefficient_mJ_per_K2_per_mol_of_atoms": 1.37, "density_g_per_cm3": 6.27, "volume_Å3_per_atom": 24.72, "magnetic_order": "none", "formation_energy_with_spin_orbit_eV_per_atom": -1.892, "band_gap_with_spin_orbit_eV": 0.0, "states_at_fermi_level_with_spin_orbit_per_eV_per_atom": 0.58, "dimensions_of_bonding": 3, "is_polar": false, "nearest_neighbours_Å": {"Y–Ir": 2.71, "Y–Se": 2.92}, "neighbours": {"Y1": "1 Ir at 2.74 Å and 5 Se (2 at 2.92, 2 at 2.98 and 1 at 3.09 Å)", "Y2": "1 Ir at 2.71 Å and 5 Se (2 at 2.92, 2 at 2.93 and 1 at 3.03 Å)", "Ir": "6 Y (4 at 2.71 and 2 at 2.74 Å) [octahedron]", "Se1": "6 Y (4 at 2.92 and 2 at 3.09 Å)", "Se2": "6 Y (4 at 2.92 and 2 at 2.93 Å)", "Se3": "6 Y (2 at 2.93, 2 at 2.98 and 2 at 3.03 Å)"}, "shortest_distances_of_other_pairs_Å": {"Y–Y": 3.81}, "lowest_mixture_of_other_formulas": [{"formula": "Y5Se6", "space_group": "C2/m", "share_of_atoms": 0.611, "formation_energy_eV_per_atom": -2.145, "structure_is_from": "Alexandria"}, {"formula": "Y5Ir3", "space_group": "P4/ncc", "share_of_atoms": 0.222, "formation_energy_eV_per_atom": -0.832, "structure_is_from": "the Materials Project"}, {"formula": "YSe", "space_group": "Fm-3m", "share_of_atoms": 0.167, "formation_energy_eV_per_atom": -2.008, "structure_is_from": "the Materials Project"}], "energy_above_that_mixture_meV_per_atom": -61}, "structure": {"cell": {"a": 7.15, "b": 12.378, "c": 7.123, "beta": 109.76}, "sites": [["Y", "4i", 0.2321, 0, 0.7621], ["Y", "8j", 0.2316, 0.1555, 0.233], ["Ir", "2a", 0, 0, 0], ["Se", "2d", 0, 0.5, 0.5], ["Se", "4g", 0, 0.3346, 0], ["Se", "4h", 0, 0.1763, 0.5]], "relaxed_in": "r²SCAN", "before_relaxation": {"source": "a calculated one from the Alexandria database", "space_group": "C2/m", "cell": {"a": 7.155, "b": 12.383, "c": 7.121, "beta": 109.62}, "sites": [["Y", "4i", 0.2337, 0, 0.7599], ["Y", "8j", 0.2343, 0.1573, 0.2352], ["Ir", "2a", 0, 0, 0], ["Se", "2d", 0, 0.5, 0.5], ["Se", "4g", 0, 0.3348, 0], ["Se", "4h", 0, 0.1758, 0.5]]}}, "notes_on_the_results": {"notes": ["Through its 5 Se, each Y shares edges with 8 Y, and corners with 9 Y (Y–Se–Y 81 to 180°). That count leaves out Ir.", "The relaxed crystal is itself among the listed phases, one from Alexandria.", "No lower state came from starting with parallel or opposed spins."]}, "run_times": {"relaxation_and_ground_state": ["The learned potential PET-MAD, first guess at the structure, which DFT may not use (12 atoms): 12 s on 4 vCPUs (AMD EPYC).", "r²SCAN single point, 3 runs (12 atoms): from 14 s (5×5×5 k-mesh, light settings) to 23 s (36 k-points, spin-polarised) on 4 vCPUs (AMD EPYC), summing to 51 s.", "r²SCAN single point, 9 runs: from 12 s (12 atoms, 5×5×5 k-mesh, spin-polarised, light settings) to 1.8 min (24 atoms, 60 k-points, spin-polarised, light settings) on 16 vCPUs (AMD EPYC), summing to 6.0 min.", "r²SCAN relaxation (12 atoms, 135 k-points, 5 steps): 12 s on 16 vCPUs (AMD EPYC).", "r²SCAN single point with band energies (12 atoms, 180 k-points, bands at 241 k-points): 27 s on 16 vCPUs (AMD EPYC).", "r²SCAN single point with density of states (12 atoms, 4×4×4 k-mesh, 8×8×8 k-mesh for the density of states): 11 s on 16 vCPUs (AMD EPYC).", "r²SCAN+SOC single point with density of states (12 atoms, 4×4×4 k-mesh, 8×8×8 k-mesh for the density of states): 44 s on 16 vCPUs (AMD EPYC).", "Together these used 2.1 vCPU-hours."]}}